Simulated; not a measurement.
{"formula": "V3CrAl", "space_group": "C2/m", "property": "magnetic ground state among collinear orders", "method": {"name": "r²SCAN", "program": "dft", "known_error": "On metals of V to Ni other than oxides and halides in our tests, it told rightly whether a magnet has a net moment or is an antiferromagnet in 82 of 96, made strong magnets' net moments 14% too large on average, and gave moments to 13 of 22 that have no magnetic order. Its competing phases and elements may have used any of our builds. Put on one zero, their energies agreed within 0.13 meV per atom in nine of ten, but about one magnetic run in fifty ended in another state."}, "notes": ["The moments are spins alone, and a site's is that within a sphere whose radius is about 0.4 of its atom's shortest bond.", "A label such as V1 counts that element's sites, in the structure's order.", "r²SCAN puts the magnetic metals Cr, Fe and Co too low in energy beside many of their compounds, so one that has been made can seem unstable, most of all where that element is among its competing phases.", "Plain r²SCAN's moments in the antiferromagnetic metals that we tested were about right where the measured ones are large, but 1 to 2 μB too high where those are about 2 μB or less. Plain r²SCAN also gives moments, small or large, to many metals that have no magnetic order."], "caution": "Some of these results are doubtful; see the notes after them.", "structure": {"cell": {"a": 9.441, "b": 3.06, "c": 9.497, "beta": 88.98}, "sites": [["V", "4i", 0.0416, 0, 0.3538], ["V", "4i", 0.1476, 0, 0.0434], ["V", "4i", 0.3559, 0, 0.4614], ["Cr", "4i", 0.4671, 0, 0.1478], ["Al", "4i", 0.2432, 0, 0.7502]], "relaxed_in": "r²SCAN", "starting_structure": "a calculated one from the Alexandria database"}, "values": {"magnetic_order": "antiferromagnetic", "kind_of_order_is_decided_in_this_method": true, "net_moment_μB_per_formula_unit": 0.0, "site_moments_μB": {"V1": [0.8, -0.8], "V2": [1.3, -1.3], "V3": [0.07, -0.07], "Cr": [2.06, -2.06]}, "list_of_orders": [{"order": "the ground state's order (spins opposed in all of the Cr–V2 pairs at 2.51 Å and all at 2.55 Å)", "energy_meV_per_magnetic_atom": -12.1}, {"order": "spins opposed in all of the Cr–V2 pairs at 2.51 Å, all of the V1–V3 pairs at 2.54 Å, all of the Cr–V2 pairs at 2.55 Å, none of the V1–V3 pairs at 2.56 Å and all of the V3–V3 pairs at 2.59 Å", "energy_meV_per_magnetic_atom": -3.6}, {"order": "spins opposed in all of the Cr–V2 pairs at 2.51 Å, all of the V1–V3 pairs at 2.54 Å, all of the Cr–V2 pairs at 2.55 Å, all of the V1–V3 pairs at 2.56 Å and all of the V3–V3 pairs at 2.59 Å", "energy_meV_per_magnetic_atom": -2.0}, {"order": "spins opposed in all of the Cr–V2 pairs at 2.51 Å, all of the V1–V3 pairs at 2.54 Å, all of the Cr–V2 pairs at 2.55 Å, all of the V1–V3 pairs at 2.56 Å and none of the V3–V3 pairs at 2.59 Å (0.7 to 1.2 μB on V)", "energy_meV_per_magnetic_atom": 0}]}, "ground_state": {"method": "r²SCAN", "program": "dft", "energy_above_hull_meV_per_atom": 130}, "notes_on_the_results": {"notes": ["By their coarse meshes of k-points, the list's energies can be several meV off.", "Spins are opposed in all of the Cr–V2 pairs at 2.48 Å and in all of the V2–V2 pairs at 2.59 Å.", "This is the lowest state found from 67 collinear starts. The list's distances and energies, per magnetic atom, are from rougher runs with fewer k-points, on the structure relaxed from parallel spins. With the two compared states relaxed and with the full k-points, this state lies 18.0 meV per magnetic atom below the state that parallel spins led to. Some spins of a parallel start turned over by themselves, so there is no relaxed parallel state to compare with. The list leaves out further states, from +40 up. The atoms that count as magnetic here are 2/3 of the V and all of the Cr."]}}